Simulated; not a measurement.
{"material": "amorphous SiO₂/largely crystalline HfO₂ with an oxide layer of 50% B and 50% Ra", "family": "dipole layers between amorphous silica and largely crystalline hafnia", "design": {"dopant": "Ra", "codopant": "B", "share": 50}, "added_cations_1e14_per_cm2": {"B": 3.63, "Ra": 3.63}, "method": "Learned potentials made this structure. NEP89 quenched the two films, and PET-MAD relaxed them, and then, with every mass set to 25 u, melted the middle of the stack at 5000 K, held it at 3200 K for 4.5 ps, cooled it to 1400 K in 9 ps and then to 100 K, and relaxed it. r²SCAN at 500 eV (PAW, Γ point, dipole correction) then relaxed it for up to 12 steps, towards 0.12 eV/Å. Atoms tagged 0 stayed where the potentials put them, and those tagged 2 moved as one body. The undoped stacks' and crystalline oxides' values were calculated beforehand in the DFT code, with the same PAW files. A threshold shift is the vacuum step of a blank, which is the same stack with a layer of HfO₂, less this stack's.", "check_against_measurements": "This method missed its check: for six elements, differences between mean shifts were 0.32 V off, where 0.25 was allowed and predicting no change gives 0.44. That supports a large change's direction, and not its size. The other quantities are unchecked. No measured shift was compared for B. No measured shift was compared for Ra.", "limits": "There is no silicon channel, gate metal or fixed charge, and the layer was put at the interface by hand. The potentials have no explicit long-range electrostatics. PET-MAD's energies favour large dipoles more than r²SCAN's do, so it probably exaggerates differences between layers. The slab's free faces can set its gap. The melt's height is fixed by an assumed volume for each oxide, which the added thickness mostly repeats.", "note": "This is one small glass. Its step scatters from glass to glass by 0.6 to 1.2 V, depending on the layer, so only the mean of many is a prediction. A state's shares are as the DFT code divides it among the atoms, and another division would give other shares.", "zero_of_the_shifts": "The blank only adds HfO₂ to HfO₂, which should shift nothing, yet its vacuum step lies 0.26 ± 0.05 V from that of the stack with no layer, for an unknown cause. So the zero of these shifts is unsure by about that much, and those from the blank were mostly more negative than the measured ones.", "threshold_shift_of_all_cells_V": {"mean": -0.933, "standard_error": 0.08, "cells": 128, "mean_from_the_stack_with_no_layer": -0.669}, "r2SCAN": {"vacuum_step_hafnia_less_silica_eV": -0.929, "slab_gap_eV": 3.748, "highest_filled_state_shares": {"Si": 0.0, "O": 0.91, "Hf": 0.01, "B": 0.02, "Ra": 0.06}, "lowest_empty_state_shares": {"Si": 0.0, "O": 0.42, "Hf": 0.54, "B": 0.01, "Ra": 0.02}, "threshold_shift_V": -0.599, "largest_force_left_eV_per_angstrom": 0.096, "dopants": {"B": {"effective_coordination_number": 2.67, "oxygen_bond_angstrom": 1.339, "share_of_its_oxygens_on_Si": 0.27, "share_of_its_oxygens_on_Hf": 0.36}, "Ra": {"effective_coordination_number": 5.6, "oxygen_bond_angstrom": 2.775, "share_of_its_oxygens_on_Si": 0.25, "share_of_its_oxygens_on_Hf": 0.55}}, "Si_O_Si_bridges": 46, "oxygens_on_one_Si": 4, "O_O_bonds": 0}, "structure_from_the_learned_potentials": {"cell_angstrom": [10.5, 10.5, 29.0], "elements": "Si O O O O O O O O O Si O Si O O Si Si Si O O O O Si O O O O O Si O O Si O O O Si Si O O O O O O O O Si O Si O O Si Si Si O Si Si Si Si O O Si O O Si O O O Si O O Si O O O Hf Hf Hf O O Hf Hf O O O O Hf O O O Hf O O Hf O O O Hf O O Hf Hf Hf O Hf O O O O Hf O Hf O O O Hf Hf O O O O Hf O Hf O Hf O O O O Hf O O O O O O O Hf O O O O Hf Hf O B O O O Ra O Ra Ra O B O Ra B O B O O", "tags": "101111111000101100001001001001001111110001001000101111111000110011000111211211111111222211121212121221211221222221112122212122121222112111211222111111111111111111", "positions_angstrom": [[6.735, 4.321, 11.526], [1.604, 3.578, 8.475], [8.992, 1.762, 9.269], [10.213, 3.628, 10.48], [7.728, 5.52, 11.852], [8.2, 9.843, 9.845], [7.278, 0.008, 12.405], [5.727, 4.702, 10.291], [5.673, 9.53, 10.427], [5.848, 6.997, 8.837], [1.526, 3.075, 6.942], [8.261, 9.441, 5.21], [9.09, 2.47, 10.688], [1.726, 1.472, 6.876], [9.895, 6.748, 11.694], [0.531, 7.834, 11.443], [8.939, 3.014, 5.857], [4.393, 4.19, 6.884], [9.164, 0.213, 7.334], [5.529, 4.785, 5.825], [4.311, 1.288, 10.033], [5.599, 0.946, 6.039], [9.341, 0.075, 5.716], [10.46, 9.209, 12.111], [7.541, 5.536, 7.395], [2.897, 3.779, 6.278], [3.899, 2.83, 12.354], [0.413, 10.182, 5.454], [8.28, 0.438, 8.654], [1.912, 7.274, 12.129], [4.138, 5.215, 8.116], [7.196, 8.347, 5.843], [1.864, 4.975, 10.753], [7.526, 8.07, 11.622], [0.83, 0.113, 10.142], [0.303, 0.261, 11.683], [1.571, 9.392, 9.317], [5.932, 4.175, 12.942], [1.435, 9.415, 7.694], [3.192, 10.084, 5.806], [8.231, 4.339, 5.153], [9.657, 1.388, 11.777], [5.116, 2.912, 7.579], [6.744, 0.899, 8.369], [8.413, 6.695, 9.55], [7.1, 5.345, 5.835], [7.702, 2.66, 6.88], [7.386, 6.855, 8.339], [3.074, 9.38, 9.895], [7.171, 6.848, 5.155], [1.282, 3.633, 10.064], [4.897, 5.824, 9.412], [3.405, 1.733, 11.286], [7.658, 3.043, 11.179], [4.464, 10.195, 9.629], [8.373, 6.799, 11.161], [7.149, 9.601, 11.137], [1.708, 10.411, 6.438], [7.702, 8.119, 7.372], [9.097, 1.572, 5.065], [4.349, 4.077, 13.242], [3.561, 5.439, 12.804], [4.488, 10.1, 8.035], [6.295, 1.896, 7.177], [0.84, 8.046, 9.867], [1.243, 0.649, 12.981], [5.653, 8.899, 5.86], [4.717, 10.113, 6.426], [10.487, 3.394, 6.367], [2.011, 2.365, 10.762], [2.791, 6.045, 11.499], [3.869, 6.548, 10.423], [4.731, 5.973, 23.935], [1.284, 6.035, 20.282], [5.238, 6.132, 18.222], [6.17, 9.476, 22.408], [7.295, 3.899, 16.481], [3.996, 3.846, 14.796], [0.086, 9.918, 16.252], [7.687, 0.835, 19.838], [2.492, 7.69, 19.694], [4.027, 7.871, 18.051], [6.347, 2.382, 20.13], [6.345, 5.927, 20.235], [2.289, 5.975, 23.884], [0.919, 2.475, 22.403], [9.982, 9.475, 23.935], [5.055, 0.726, 22.117], [3.628, 2.576, 19.673], [5.117, 2.203, 18.213], [6.432, 0.545, 18.272], [10.304, 7.725, 22.12], [5.209, 9.415, 18.739], [5.056, 7.724, 22.122], [3.795, 9.422, 20.144], [10.305, 4.226, 22.119], [0.152, 9.651, 18.161], [2.289, 2.476, 23.876], [6.074, 7.989, 15.482], [8.836, 4.224, 23.512], [6.173, 2.475, 22.413], [7.629, 4.212, 19.801], [9.982, 5.974, 23.935], [7.826, 7.529, 19.857], [4.088, 5.449, 16.585], [5.055, 4.224, 22.121], [2.331, 0.723, 21.921], [8.394, 7.368, 15.599], [0.92, 5.976, 22.409], [2.289, 9.479, 23.882], [3.583, 4.223, 23.509], [7.54, 2.478, 23.891], [7.583, 4.22, 21.928], [9.233, 0.69, 18.572], [2.338, 4.262, 19.785], [10.306, 2.458, 18.833], [7.583, 0.73, 21.928], [1.157, 2.452, 20.356], [7.582, 7.725, 21.927], [4.73, 9.474, 23.932], [3.583, 0.723, 23.507], [8.809, 5.797, 19.509], [6.17, 5.974, 22.411], [3.924, 0.474, 18.117], [3.584, 7.723, 23.51], [7.54, 9.478, 23.882], [6.673, 9.486, 20.292], [2.333, 4.226, 21.922], [1.228, 9.536, 20.172], [8.834, 7.724, 23.511], [9.984, 2.474, 23.932], [10.304, 0.724, 22.117], [9.187, 8.464, 18.832], [0.627, 3.912, 14.762], [4.731, 2.472, 23.935], [3.665, 5.772, 19.45], [8.889, 2.609, 20.24], [2.619, 0.713, 19.811], [7.54, 5.976, 23.884], [1.397, 7.986, 18.055], [6.136, 4.186, 18.294], [2.332, 7.724, 21.926], [0.92, 9.475, 22.407], [8.836, 0.724, 23.511], [8.622, 3.704, 14.863], [3.923, 4.172, 16.16], [3.387, 0.351, 12.145], [6.155, 2.394, 16.383], [2.9, 10.12, 14.355], [10.187, 6.21, 17.247], [3.675, 3.159, 17.028], [8.155, 9.908, 14.801], [1.846, 1.521, 15.757], [6.734, 5.856, 16.428], [2.539, 0.126, 13.187], [1.255, 0.988, 18.296], [3.514, 7.801, 15.266], [7.083, 7.127, 15.792], [6.492, 7.757, 18.375], [9.889, 3.808, 14.748], [1.035, 3.986, 18.265], [8.712, 3.59, 17.839]]}, "structure_after_r2SCAN": {"cell_angstrom": [10.5, 10.5, 29.0], "elements": "Si O O O O O O O O O Si O Si O O Si Si Si O O O O Si O O O O O Si O O Si O O O Si Si O O O O O O O O Si O Si O O Si Si Si O Si Si Si Si O O Si O O Si O O O Si O O Si O O O Hf Hf Hf O O Hf Hf O O O O Hf O O O Hf O O Hf O O O Hf O O Hf Hf Hf O Hf O O O O Hf O Hf O O O Hf Hf O O O O Hf O Hf O Hf O O O O Hf O O O O O O O Hf O O O O Hf Hf O B O O O Ra O Ra Ra O B O Ra B O B O O", "tags": "101111111000101100001001001001001111110001001000101111111000110011000111211211111111222211121212121221211221222221112122212122121222112111211222111111111111111111", "positions_angstrom": [[6.732, 4.345, 11.566], [1.604, 3.578, 8.475], [8.967, 1.747, 9.308], [10.179, 3.649, 10.455], [7.707, 5.553, 11.903], [8.176, 9.782, 9.772], [7.266, 0.11, 12.26], [5.77, 4.744, 10.294], [5.625, 9.523, 10.408], [5.848, 6.997, 8.837], [1.526, 3.075, 6.942], [8.261, 9.441, 5.21], [9.078, 2.476, 10.72], [1.726, 1.472, 6.876], [9.865, 6.771, 11.698], [0.498, 7.85, 11.426], [8.939, 3.014, 5.857], [4.393, 4.19, 6.884], [9.164, 0.213, 7.334], [5.529, 4.785, 5.825], [4.275, 1.32, 9.864], [5.599, 0.946, 6.039], [9.341, 0.075, 5.716], [10.445, 9.232, 12.072], [7.541, 5.536, 7.395], [2.897, 3.779, 6.278], [3.997, 3.168, 11.83], [0.413, 10.182, 5.454], [8.28, 0.438, 8.654], [1.882, 7.285, 12.104], [4.138, 5.215, 8.116], [7.196, 8.347, 5.843], [1.843, 4.967, 10.757], [7.487, 8.103, 11.613], [0.743, 0.109, 10.061], [0.319, 0.268, 11.633], [1.535, 9.392, 9.31], [5.911, 4.205, 12.987], [1.435, 9.415, 7.694], [3.192, 10.084, 5.806], [8.231, 4.339, 5.153], [9.711, 1.425, 11.799], [5.116, 2.912, 7.579], [6.744, 0.899, 8.369], [8.388, 6.69, 9.569], [7.1, 5.345, 5.835], [7.702, 2.66, 6.88], [7.386, 6.855, 8.339], [3.026, 9.433, 9.932], [7.171, 6.848, 5.155], [1.247, 3.636, 10.057], [4.901, 5.825, 9.415], [3.443, 1.854, 11.122], [7.66, 3.072, 11.216], [4.43, 10.207, 9.617], [8.337, 6.822, 11.185], [7.124, 9.618, 11.069], [1.708, 10.411, 6.438], [7.702, 8.119, 7.372], [9.097, 1.572, 5.065], [4.3, 4.09, 13.092], [3.542, 5.515, 12.815], [4.488, 10.1, 8.035], [6.295, 1.896, 7.177], [0.827, 8.031, 9.847], [1.403, 0.623, 12.787], [5.653, 8.899, 5.86], [4.717, 10.113, 6.426], [10.487, 3.394, 6.367], [1.95, 2.328, 10.706], [2.765, 6.056, 11.482], [3.845, 6.547, 10.4], [4.529, 5.709, 23.572], [1.083, 5.77, 19.91], [5.039, 5.888, 17.811], [5.968, 9.212, 22.045], [7.073, 3.619, 16.101], [3.747, 3.505, 14.485], [-0.228, 9.724, 15.912], [7.456, 0.576, 19.481], [2.266, 7.422, 19.306], [3.809, 7.611, 17.745], [6.117, 2.122, 19.778], [6.123, 5.664, 19.876], [2.088, 5.711, 23.52], [0.718, 2.212, 22.04], [9.78, 9.211, 23.571], [4.853, 0.462, 21.754], [3.401, 2.3, 19.341], [4.893, 1.952, 17.874], [6.216, 0.283, 17.919], [10.102, 7.462, 21.757], [4.982, 9.158, 18.407], [4.854, 7.46, 21.758], [3.578, 9.167, 19.81], [10.104, 3.962, 21.756], [-0.076, 9.385, 17.786], [2.088, 2.212, 23.513], [5.796, 7.671, 15.23], [8.634, 3.96, 23.148], [5.971, 2.211, 22.05], [7.402, 3.958, 19.425], [9.78, 5.711, 23.571], [7.615, 7.262, 19.489], [3.908, 5.234, 16.146], [4.854, 3.96, 21.757], [2.129, 0.459, 21.558], [8.148, 7.094, 15.212], [0.719, 5.712, 22.045], [2.088, 9.215, 23.518], [3.381, 3.959, 23.146], [7.339, 2.214, 23.527], [7.382, 3.957, 21.564], [9.017, 0.409, 18.278], [2.119, 3.989, 19.391], [10.072, 2.186, 18.494], [7.381, 0.466, 21.564], [0.925, 2.193, 20.002], [7.38, 7.461, 21.564], [4.529, 9.21, 23.569], [3.382, 0.459, 23.143], [8.576, 5.525, 19.147], [5.968, 5.71, 22.047], [3.704, 0.225, 17.784], [3.383, 7.46, 23.147], [7.338, 9.214, 23.518], [6.453, 9.229, 19.943], [2.131, 3.963, 21.559], [1.014, 9.25, 19.827], [8.633, 7.46, 23.147], [9.782, 2.21, 23.568], [10.102, 0.46, 21.753], [8.963, 8.194, 18.468], [0.346, 3.91, 14.454], [4.529, 2.208, 23.572], [3.438, 5.466, 19.007], [8.655, 2.361, 19.888], [2.395, 0.446, 19.449], [7.339, 5.712, 23.52], [1.199, 7.743, 17.658], [5.909, 3.916, 17.932], [2.131, 7.461, 21.563], [0.718, 9.211, 22.044], [8.634, 0.461, 23.148], [8.386, 3.431, 14.474], [3.711, 3.936, 15.834], [3.628, 0.624, 12.153], [5.923, 2.122, 16.038], [3.007, 10.098, 14.204], [9.952, 5.915, 16.877], [3.45, 2.987, 16.762], [7.72, 9.698, 14.69], [1.56, 1.426, 15.493], [6.567, 5.579, 16.14], [2.719, 0.182, 13.066], [1.022, 0.701, 17.966], [3.168, 7.644, 15.007], [6.854, 6.845, 15.46], [6.275, 7.514, 18.035], [9.627, 3.685, 14.368], [0.815, 3.682, 17.883], [8.483, 3.292, 17.461]]}, "run_times": ["melt and quench of 2 cells with the learned potential PET-MAD, 64 runs (162 atoms): 3,363 to 5,382 s each on 4 vCPUs (AMD EPYC).", "r²SCAN relaxation, 128 runs (162 atoms): 277 to 1,927 s each on 16 vCPUs (AMD EPYC, Intel Xeon).", "HSE06 single point, 4 runs (162 atoms): 402 to 919 s each on 16 vCPUs (AMD EPYC, Intel Xeon)."]}